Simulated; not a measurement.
{"material": "amorphous Ge₃₅Te₆₅", "nominal_atomic_percent": {"Ge": 35.0, "Te": 65.0}, "how_its_cells_were_made": "A learned potential (a NEP) cooled 6 melts of about 100 atoms (starting temperature 1200 K) at 0.7 to 6.3 K/ps, under 0.3 GPa, and another, PET-MAD, annealed them. VASP, in r²SCAN+rVV10 without spin, then relaxed each glass's atoms and volume at 0 K. The melts were cooled under a load, which was chosen to bring six trial glasses near their measured densities. So fast a quench leaves more disorder than a real glass has, and the composition may really crystallise or unmix.", "cell": "Number 4 of 6. One cell's values scatter about the glass's.", "atoms_in_the_cell": {"Ge": 35, "Te": 65}, "structure": {"method": "A learned potential's quench, last relaxed in r²SCAN+rVV10 by our DFT code.", "cubic_cell_side_angstrom": 14.914, "positions_angstrom": {"Ge": [[6.03, 13.68, 5.61], [7.18, 6.66, 10.55], [13.09, 11.25, 1.06], [12.68, 5.87, 10.04], [12.87, 7.6, 13.83], [0.24, 10.47, 12.37], [7.66, 10.77, 9.36], [14.91, 12.58, 6.5], [0.52, 7.95, 1.3], [8.45, 3.17, 9.99], [2.88, 12.77, 12.38], [8.96, 14.59, 8.57], [13.93, 8.8, 6.25], [14.46, 1.87, 0.61], [1.97, 13.28, 8.36], [2.64, 2.71, 14.08], [1.05, 13.65, 14.2], [12.6, 4.14, 12.96], [12.2, 12.15, 13.75], [8.02, 11.65, 0.19], [5.75, 6.54, 14.25], [3.09, 1.31, 2.96], [5.23, 14.07, 9.2], [13.08, 11.28, 3.73], [8.81, 2.94, 3.34], [12.02, 1.52, 7.54], [9.73, 13.94, 12.2], [9.98, 6.14, 1.06], [2.31, 6.47, 3.96], [14.12, 5.08, 6.01], [11.38, 11.39, 7.28], [1.45, 5.11, 7.02], [10.03, 14.44, 1.18], [2.37, 12.7, 3.33], [5.31, 3.21, 12.11]], "Te": [[12.95, 3.07, 9.67], [6.37, 2.39, 4.08], [10.34, 9.48, 9.14], [9.31, 8.14, 6.96], [5.76, 4.69, 1.28], [14.01, 12.79, 11.89], [2.42, 10.57, 10.93], [9.98, 11.27, 12.67], [4.69, 1.14, 14.1], [10.48, 0.97, 3.32], [5.46, 3.47, 9.4], [0.54, 1.43, 13.07], [7.34, 4.97, 12.62], [7.66, 8.26, 3.26], [12.48, 6.61, 7.39], [12.33, 3.34, 0.61], [12.23, 8.72, 1.2], [11.3, 9.61, 5.01], [8.0, 7.88, 0.44], [4.87, 11.51, 8.97], [3.45, 8.26, 5.41], [9.21, 2.1, 7.53], [12.96, 2.89, 5.32], [3.88, 12.14, 5.53], [11.14, 13.65, 9.63], [3.04, 4.25, 5.17], [7.03, 9.0, 11.52], [14.56, 14.74, 8.49], [14.57, 6.5, 3.83], [1.78, 7.7, 7.6], [1.62, 3.21, 1.6], [11.82, 14.74, 14.14], [6.53, 14.58, 3.21], [8.33, 12.79, 6.76], [9.14, 5.64, 9.19], [3.08, 6.81, 1.52], [3.29, 14.28, 1.03], [10.95, 2.44, 11.54], [0.89, 0.23, 4.22], [0.44, 6.2, 10.34], [7.45, 6.05, 4.86], [4.26, 10.5, 2.32], [4.9, 6.15, 9.4], [13.87, 10.72, 8.24], [1.98, 0.84, 7.22], [14.21, 14.48, 1.84], [1.4, 3.81, 9.24], [6.79, 11.55, 2.77], [3.07, 14.75, 10.59], [6.78, 9.27, 7.3], [3.21, 4.74, 12.61], [0.74, 10.65, 0.09], [0.69, 10.65, 4.28], [5.4, 0.8, 7.08], [8.42, 3.77, 0.82], [9.94, 4.79, 4.81], [7.32, 14.73, 10.69], [10.72, 6.14, 13.28], [5.35, 12.15, 13.23], [7.83, 14.41, 14.71], [4.59, 9.84, 14.53], [10.12, 12.0, 2.0], [13.15, 8.95, 11.61], [0.22, 6.38, 14.13], [12.61, 13.38, 5.27]]}}, "density": {"method": "The volume that VASP's r²SCAN+rVV10 gave after the learned potential's quench.", "known_error": "It was about 4% under the measured density in 32 chalcogenide glasses and films.", "g_per_cm3": 5.42}, "thermal_conductivity": {"method": "Calculated by the harmonic theory of Allen and Feldman, in r²SCAN+rVV10 without spin, by our plane-wave PAW DFT code. That relaxed the cell's atoms again at its volume, to 0.003 eV/Å, and found its force constants by perturbation theory, at 300 eV and Γ. They were interpolated to 4×4×4 wavevectors. The long-ranged forces of the Born charges are left out in this cell, where the filled and empty levels at that k-point, which may be a defect's, lie within 0.5 eV, and the levels there are smeared by 0.05 eV. A mode's diffusivity sums its couplings to the others by the heat flux, and we gave that sum's delta function a Gaussian's standard deviation of 0.29 meV, which is four spacings of the lower half of the modes. The modes have Bose–Einstein statistics, and the structure is frozen at every temperature. Anharmonicity, the long free paths of sound waves, any electrons' heat and a film's interfaces are left out.", "known_error": "It usually reads low, and it failed its check on changes. For about 35 chalcogenide glasses and films at room temperature, it gave a median of about 0.75 of the measured value, and 0.6 to 1.15 for eight in ten. Most bulk selenides read about 0.7, as did Ge₂Sb₂Te₅, the best-measured film, while one laboratory's films and two Te-rich glasses mostly read high. It followed the changes among bulk Ge–Ga–Se glasses, but among like tellurides it did worse than assuming none. Other temperatures are unchecked, and many such glasses soften or crystallise below 600 K.", "cautions": ["Some of these results are doubtful; see the notes after them."], "at_300_k_w_per_m_k": 0.135, "along_x_y_and_z_at_300_k_w_per_m_k": [0.141, 0.132, 0.131], "by_temperature_w_per_m_k": {"100 K": 0.127, "150 K": 0.131, "200 K": 0.133, "250 K": 0.134, "300 K": 0.135, "400 K": 0.135, "500 K": 0.135, "600 K": 0.135}, "notes_on_the_results": {"cautions": ["In this cell, some interpolated modes away from Γ are imaginary, and are left out."]}}, "notes_on_the_results": {"remarks": ["2 of the 6 melts showed Bragg peaks at first, and ended amorphous only when cooled again, faster."]}, "run_times": ["r²SCAN+rVV10 relaxation, perturbation theory and Allen–Feldman sums in our DFT code (100 atoms): 2,730 s on 16 vCPUs (AMD EPYC)."]}